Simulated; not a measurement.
{"reaction": "[Ru(H₂O)₆]²⁺ + C₆H₅N₃ ⇌ [Ru(C₆H₅N₃)(H₂O)₅]²⁺ + H₂O", "what": "Binding of C₆H₅N₃, to give Ru(II) with 1 × benzotriazole, at a net charge of +2", "ligand": {"name": "benzotriazole", "as_a_neutral_molecule": "C₆H₅N₃", "SMILES_without_its_movable_protons,_and_with_its_donors_numbered": "c12ccccc1[n-:1][n:2][n:3]2"}, "about": "An equilibrium in water at 25 °C and infinite dilution, of the sort that decides what wet etches, cleans and polishes dissolve and keep in solution. A complex here has one central atom, and is given in its lowest form found, with whatever number of bound waters that has. Ions and ligands are crossed to fill series, so many of these species would really precipitate, polymerise or react further, or form too slowly to be seen, and none of that is considered.", "series": ["Binding of C₆H₅N₃, to give M(II) with 1 × benzotriazole, at a net charge of +2", "Binding of L, with a charge of 0, to give Ru(II) with 1 × L, at a net charge of +2", "Binding of C₆H₅N₃, to give Ru(II) with n × benzotriazole, at a net charge of +2"], "method": {"solvent": "There are two models of the water, both inside a continuum. The fuller one gives each solute 12 explicit outer waters, beyond any that are bound to its centre. The other has no outer waters. The continuum has no hydrogen bonds, and hydrates small or highly charged ions too weakly, so without outer waters a reaction that neutralises charge is often too favourable by many powers of ten.", "structures": "The learned potential OrbMol-v2, with a cheap continuum and corrections from DFT, searched the number of bound waters, the donors, the protons' places, the shape and the conformation. The lowest forms were then relaxed in B3LYP-D4 by PySCF, in C-PCM water with SMD's radii, with def2-SVP on H to F, def2-TZVP on heavier atoms (less the main groups' f functions), and diffuse functions on N, chalcogens and halogens. They were ranked by their free energy in ωB97M-V, the main method, less 8 kJ/mol for each bound water, which is our estimate of its gain from outer waters. The lowest was given outer waters, as were any close second and any likely form with one or two more bound waters, which may last only among outer ones. The lowest of those was then taken, by that method and the potential's vibrations, or by DFT's own where those were in doubt. It's used in every method. The model with no outer waters uses the form from which that cluster was begun, which needn't be its own lowest. Except under its clusters, a species is described below as it is with no outer waters.", "outer_waters": "The learned potential searched about 250 arrangements of the outer waters on that form, and B3LYP-D4 relaxed the whole of the likeliest cluster in which the solute keeps its protons and ligands. Its vibrations are from one-sided differences of DFT's forces, less the potential's estimate of their anharmonic error. A solute X has the chemical potential of X(H₂O)₁₂, less that of (H₂O)₁₂ at a twelfth of the liquid's concentration. One minimum so stands for the liquid's many arrangements. Bound waters may come off as it relaxes, which leaves more than 12 outer ones, and those further ones are subtracted at water's own chemical potential. The solute's conformation isn't searched again among the waters, so it may keep an inner hydrogen bond that they would really open. A free ligand, or an ion with only water's ligands, usually has the mean of two or three independent searches. Any CCSD(T) value with outer waters is ωB97M-V's, plus what CCSD(T) changes in the reaction without them, in which each proton is for this counted as H₃O⁺ less H₂O. There is none if a species has another form among the waters.", "free_energies": "All methods share the terms for nuclear motion: a rigid rotor with B3LYP-D4's unscaled harmonic vibrations, from differences of its forces, with Grimme's free-rotor entropy for modes under about 100 cm⁻¹. Small imaginary wavenumbers, which waters' nearly free turns often give, count as real. The terms include the spin's multiplicity and the symmetry number, which for a complex and its clusters is that of its donors on the nearest ideal polyhedron, halved if it's chiral and its ligand isn't. A linear complex has the whole molecule's, if that is larger. Other forms, conformers and orbital degeneracy aren't counted. Solutes are at 1 mol/L, and water is the pure liquid.", "energies": "Final energies are single points by PySCF, in the def2-TZVPD basis with density fitting, in SMD's continuum of water at 25 °C, with SMD18's radii for Br and I and at least 2 Å for each metal. Elements past Kr have def2's scalar-relativistic core potentials, and there is no other relativity, no spin–orbit coupling and no counterpoise correction. The second continuum is C-PCM, with 1.2 times the van der Waals radii (1.32 Å for H, and at least 2.4 Å for metals) and no surface tensions. The values in a vacuum are on the same structures. There most ions with two or more negative charges don't bind their last electrons, which only the basis holds in. ", "water": "With outer waters, a water molecule's chemical potential is the step from (H₂O)₁₂ to (H₂O)₁₃, by the means of about 16 searches of each. Without them, it's that of one molecule in the continuum, at 55.34 mol/L.", "properties": "Charges, spins and Wiberg's bond orders are of ωB97M-V's orbitals in SMD, in intrinsic atomic orbitals that are built on the free atoms' Hartree–Fock orbitals. The frontier levels are that calculation's too, where the lowest empty one is often a diffuse state, and the dipole is about the centre of mass.", "tests": "Of 464 species that were searched again with twice the starts, 13 came out over 14 kJ/mol lower with outer waters, which is 2.5 powers of ten in a constant, and 13 as much higher. The largest fall was 25 kJ/mol. Of 925 searches of outer waters on ions that had several, 1 ended over 25 kJ/mol above their middle one, or the lower of two. Such a stray is left out, but wouldn't be noticed in a complex with a ligand, which nearly always has only one. In 189 reactions with no outer waters, ωB97M-V/def2-QZVPPD was 2.9 kJ/mol from the main method on average (4.2% of their free energies' mean size). In 189 reactions with no outer waters, ωB97M-V by Psi4 was 0.9 kJ/mol from the main method on average (1.3% of their free energies' mean size).", "runs": "The runs below include those on rival forms, whose warnings needn't apply to the forms that are used."}, "doubts": ["Some of these results are doubtful; see the notes after them."], "results": [{"model": "with 12 outer waters", "equation": "[Ru(H₂O)₆]²⁺ + C₆H₅N₃ ⇌ [Ru(C₆H₅N₃)(H₂O)₅]²⁺ + H₂O", "known_error": "Against 553 binding constants that were measured, or follow from measured constants, ωB97M-V's values with 12 outer waters were 2.5 powers of ten off on average (50% of their mean size), with a mean error of +1.8. The other methods' average misses were: PBE0-D3(BJ) 3.3, r²SCAN-D4 2.9, CCSD(T) 2.5 (on 131). Between like-charged cases that differ only in the ion or the ligand, the 2741 changes were off by 67% of their measured mean size, and 92% of the 1754 of a power of ten or more had the right sign. Within one oxidation state, the 2708 changes were off by 67% of their measured mean size, and 92% of the 1736 of a power of ten or more had the right sign. The check of ωB97M-V, whose marks were 2 powers of ten, 50% and 85%, was missed. For the 270 with a ligand that we class, like this one, as binding by one donor, the mean error was +0.3, with a standard deviation of 1.9. For the 78 with this case's charges, the mean error was +2.4, with a standard deviation of 1.8. Too few have this ion or this ligand to give an error for those.", "scatter": "Independent searches of one solute's outer waters scatter by about 6 kJ/mol, which here is a standard deviation of about 1.3 in the value.", "log₁₀ K of binding": {"ωB97M-V": 7.7, "PBE0-D3(BJ)": 10.8, "r²SCAN-D4": 12.7}, "agreement": "The 3 methods agree in sign, and span 5.0, or 65% of ωB97M-V's value. They share the structures and the model of the water, whose errors aren't in that spread."}, {"model": "with no outer waters", "equation": "[Ru(H₂O)₆]²⁺ + C₆H₅N₃ ⇌ [Ru(C₆H₅N₃)(H₂O)₅]²⁺ + H₂O", "known_error": "Against 553 binding constants that were measured, or follow from measured constants, ωB97M-V's values with no outer waters were 9.3 powers of ten off on average (185% of their mean size), with a mean error of +9.3. The other methods' average misses were: PBE0-D3(BJ) 10.0, r²SCAN-D4 10.1, LC-ωPBE-D3(BJ) 10.4, CCSD(T) 9.1 (on 188). Between like-charged cases that differ only in the ion or the ligand, the 2741 changes were off by 121% of their measured mean size, and 93% of the 1754 of a power of ten or more had the right sign. Within one oxidation state, the 2708 changes were off by 120% of their measured mean size, and 93% of the 1736 of a power of ten or more had the right sign. The check of ωB97M-V, whose marks were 2 powers of ten, 50% and 85%, was missed. For the 270 with a ligand that we class, like this one, as binding by one donor, the mean error was +6.9, with a standard deviation of 5.1. For the 78 with this case's charges, the mean error was +4.3, with a standard deviation of 3.5. Too few have this ion or this ligand to give an error for those.", "log₁₀ K of binding": {"ωB97M-V": 6.7, "PBE0-D3(BJ)": 9.8, "r²SCAN-D4": 11.7, "LC-ωPBE-D3(BJ)": 8.4}, "agreement": "The 4 methods agree in sign, and span 5.0, or 75% of ωB97M-V's value. They share the structures and the model of the water, whose errors aren't in that spread.", "in_another_continuum": {"ωB97M-V in C-PCM": 6.5}}], "free_energy's_parts_kJ_per_mol": {"ωB97M-V energy in a vacuum": -179.2, "ωB97M-V SMD solvation": 113.3, "B3LYP-D4 nuclear motion, with spin and symmetry": 27.6, "total with no outer waters": -38.3, "ωB97M-V change to the model with outer waters": -5.5, "total with 12 outer waters": -43.8}, "species": [{"species": "[Ru(H₂O)₆]²⁺", "spin": "singlet", "spins_tried": ["singlet"], "coordination_number": 6, "shape": "octahedral", "bonds_to_the_centre": [{"donor": "H₂O", "B3LYP-D4_lengths_Å": [2.135, 2.136, 2.136, 2.136, 2.136, 2.136], "ωB97M-V_bond_orders": [0.29, 0.29, 0.29, 0.29, 0.29, 0.29]}], "ωB97M-V_charges_e": {"Ru": 0.95, "H₂O, on average": 0.18}, "most_positive_proton": {"on": "O", "ωB97M-V_charge_e": 0.436, "B3LYP-D4_bond_length_Å": 0.972}, "ωB97M-V_levels_eV": {"highest filled": -8.436, "lowest empty": 0.302}, "ωB97M-V_dipole_D": 0.05, "ωB97M-V_SMD_solvation_energy_kJ_per_mol": -910.0, "B3LYP-D4_zero_point_energy_kJ_per_mol": 397.6, "B3LYP-D4_symmetric_stretch_of_the_bonds_to_the_centre_cm⁻¹": 395, "symmetry_number": 24, "searched": {"relaxations by the learned potential": 264, "constitutions ranked by DFT": 4, "forms that DFT began to relax": 5}, "its_clusters_with_outer_waters": [{"hydrogen_bonds_given_to_the_outer_waters": 12, "hydrogen_bonds_taken_from_them": 4, "ωB97M-V_charge_on_them_e": 0.64, "B3LYP-D4_bonds_to_the_centre_Å": {"H₂O": [2.15, 2.151, 2.154, 2.156, 2.156, 2.159]}, "ωB97M-V_chemical_potential_less_that_with_no_outer_waters_kJ_per_mol": -32.8}, {"hydrogen_bonds_given_to_the_outer_waters": 12, "hydrogen_bonds_taken_from_them": 5, "ωB97M-V_charge_on_them_e": 0.59, "B3LYP-D4_bonds_to_the_centre_Å": {"H₂O": [2.145, 2.152, 2.152, 2.159, 2.161, 2.165]}, "ωB97M-V_chemical_potential_less_that_with_no_outer_waters_kJ_per_mol": -34.3}, {"hydrogen_bonds_given_to_the_outer_waters": 12, "hydrogen_bonds_taken_from_them": 5, "ωB97M-V_charge_on_them_e": 0.61, "B3LYP-D4_bonds_to_the_centre_Å": {"H₂O": [2.147, 2.152, 2.154, 2.155, 2.155, 2.16]}, "ωB97M-V_chemical_potential_less_that_with_no_outer_waters_kJ_per_mol": -34.3}]}, {"species": "C₆H₅N₃", "spin": "singlet", "the_ligands'_movable_protons_are_on": {"ring N (like atom 1)": 1}, "most_positive_proton": {"on": "N", "ωB97M-V_charge_e": 0.377, "B3LYP-D4_bond_length_Å": 1.019}, "ωB97M-V_most_negative_donor's_charge_e": -0.27, "ωB97M-V_levels_eV": {"highest filled": -8.981, "lowest empty": 0.652}, "ωB97M-V_dipole_D": 5.94, "ωB97M-V_SMD_solvation_energy_kJ_per_mol": -43.2, "B3LYP-D4_zero_point_energy_kJ_per_mol": 279.1, "symmetry_number": 1, "searched": {"relaxations by the learned potential": 176, "constitutions ranked by DFT": 2, "forms that DFT began to relax": 2}, "its_clusters_with_outer_waters": [{"hydrogen_bonds_given_to_the_outer_waters": 1, "hydrogen_bonds_taken_from_them": 2, "ωB97M-V_charge_on_them_e": -0.08, "ωB97M-V_chemical_potential_less_that_with_no_outer_waters_kJ_per_mol": 19.0}, {"hydrogen_bonds_given_to_the_outer_waters": 1, "hydrogen_bonds_taken_from_them": 2, "ωB97M-V_charge_on_them_e": -0.08, "ωB97M-V_chemical_potential_less_that_with_no_outer_waters_kJ_per_mol": 19.6}, {"hydrogen_bonds_given_to_the_outer_waters": 1, "hydrogen_bonds_taken_from_them": 2, "ωB97M-V_charge_on_them_e": -0.07, "ωB97M-V_chemical_potential_less_that_with_no_outer_waters_kJ_per_mol": 11.4}]}, {"species": "[Ru(C₆H₅N₃)(H₂O)₅]²⁺", "spin": "singlet", "spins_tried": ["singlet"], "coordination_number": 6, "shape": "octahedral", "opposite_each_other": ["H₂O and H₂O", "H₂O and H₂O", "H₂O and ring N (like atom 1) of C₆H₅N₃"], "bonds_to_the_centre": [{"donor": "ring N (like atom 1) of C₆H₅N₃", "B3LYP-D4_lengths_Å": [2.004], "ωB97M-V_bond_orders": [0.49]}, {"donor": "H₂O", "B3LYP-D4_lengths_Å": [2.127, 2.131, 2.134, 2.134, 2.172], "ωB97M-V_bond_orders": [0.3, 0.3, 0.29, 0.29, 0.24]}], "ωB97M-V_charges_e": {"Ru": 0.91, "C₆H₅N₃": 0.24, "H₂O, on average": 0.17}, "the_ligands'_movable_protons_are_on": {"ring N (like atom 1)": 1}, "most_positive_proton": {"on": "O", "ωB97M-V_charge_e": 0.436, "B3LYP-D4_bond_length_Å": 0.972}, "ωB97M-V_levels_eV": {"highest filled": -8.188, "lowest empty": 0.204}, "ωB97M-V_dipole_D": 8.51, "ωB97M-V_SMD_solvation_energy_kJ_per_mol": -809.1, "B3LYP-D4_zero_point_energy_kJ_per_mol": 621.3, "symmetry_number": 4, "searched": {"relaxations by the learned potential": 660, "constitutions ranked by DFT": 27, "forms that DFT began to relax": 10}, "other_forms": [{"form": "[Ru(C₆H₅N₃)(H₂O)₅]²⁺", "spin": "singlet", "shape": "octahedral", "donors": {"ring N (like atom 2) of C₆H₅N₃": 1, "H₂O": 5}, "the_ligands'_movable_protons_are_on": {"ring N (like atom 1)": 1}, "free_energy_above_it_with_no_outer_waters_kJ_per_mol": {"ωB97M-V": 4.0, "PBE0-D3(BJ)": 0.4, "r²SCAN-D4": -5.9, "LC-ωPBE-D3(BJ)": 6.4}}], "B3LYP-D4_harmonic_wavenumbers_cm⁻¹": "49 60 78 99 128 130 132 140 145 161 166 170 174 184 194 222 225 235 275 343 363 385 394 398 403 453 468 511 556 565 571 575 598 599 604 653 657 696 703 710 730 763 776 799 800 890 915 993 1021 1033 1056 1136 1149 1158 1258 1300 1318 1349 1426 1431 1482 1540 1592 1600 1601 1609 1615 1646 1676 3193 3204 3220 3239 3584 3704 3711 3728 3730 3736 3785 3786 3799 3802 3808", "B3LYP-D4_atoms_Å": "Ru 0.000 0.000 0.000; C -0.680 -2.669 3.196; C -0.761 -2.987 4.562; C -0.508 -1.947 5.444; C -0.189 -0.637 4.995; C -0.110 -0.326 3.646; C -0.363 -1.373 2.741; N -0.372 -1.424 1.359; N -0.669 -2.636 0.969; N -0.855 -3.389 2.052; H -1.007 -3.994 4.902; H -0.557 -2.137 6.519; H -0.001 0.143 5.736; H 0.133 0.678 3.300; O -1.726 -0.590 -1.095; O 1.776 0.595 1.022; O -1.089 1.495 1.063; O 0.361 1.536 -1.493; O 1.162 -1.422 -1.081; H -1.097 -4.374 1.943; H -2.001 -1.504 -0.902; H -2.508 -0.044 -0.909; H 2.483 0.885 0.421; H 1.638 1.340 1.630; H -1.518 2.135 0.471; H -1.799 1.162 1.637; H 1.187 2.031 -1.360; H 0.405 1.208 -2.406; H 1.064 -1.353 -2.046; H 0.904 -2.336 -0.865", "forms_compared_with_outer_waters": {"about": "Each is from its own search, and as DFT left it. Their free energies are by ωB97M-V and the learned potential's vibrations, and are unsure by about 10 kJ/mol. ", "forms": [{"form": "[Ru(C₆H₅N₃)(H₂O)₅]²⁺", "spin": "singlet", "shape": "octahedral", "donors": {"ring N (like atom 1) of C₆H₅N₃": 1, "H₂O": 5}, "the_ligands'_movable_protons_are_on": {"ring N (like atom 1)": 1}, "free_energy_kJ_per_mol": 0}, {"form": "[Ru(C₆H₅N₃)(H₂O)₅]²⁺", "spin": "singlet", "shape": "octahedral", "donors": {"ring N (like atom 2) of C₆H₅N₃": 1, "H₂O": 5}, "the_ligands'_movable_protons_are_on": {"ring N (like atom 1)": 1}, "free_energy_kJ_per_mol": 8}]}, "its_clusters_with_outer_waters": [{"hydrogen_bonds_given_to_the_outer_waters": 10, "hydrogen_bonds_taken_from_them": 4, "ωB97M-V_charge_on_them_e": 0.51, "B3LYP-D4_bonds_to_the_centre_Å": {"ring N (like atom 1) of C₆H₅N₃": [2.012], "H₂O": [2.134, 2.135, 2.15, 2.164, 2.189]}, "ωB97M-V_chemical_potential_less_that_with_no_outer_waters_kJ_per_mol": -31.6}], "the_first_cluster's_B3LYP-D4_atoms_Å": "Ru 0.000 0.000 0.000; C -0.582 -2.616 3.269; C -0.818 -2.874 4.631; C -0.939 -1.763 5.450; C -0.829 -0.439 4.943; C -0.600 -0.186 3.600; C -0.480 -1.305 2.755; N -0.274 -1.426 1.393; N -0.234 -2.698 1.087; N -0.412 -3.423 2.187; H -0.899 -3.893 5.012; H -1.123 -1.905 6.518; H -0.929 0.399 5.637; H -0.519 0.826 3.210; O -1.488 -0.862 -1.314; O 1.437 0.924 1.279; O -1.494 1.225 0.909; O 0.310 1.553 -1.511; O 1.527 -1.223 -0.894; H -0.544 -4.454 2.082; H -1.426 -1.850 -1.419; H -1.374 -0.495 -2.224; H 2.345 0.713 0.968; H 1.384 1.915 1.232; H -1.536 2.123 0.503; H -2.381 0.812 0.792; H 1.243 1.889 -1.559; H 0.063 1.222 -2.407; H 1.458 -1.352 -1.884; H 1.513 -2.119 -0.516; O -3.607 -0.403 0.310; H -4.433 -0.087 -0.087; H -3.000 -0.605 -0.443; O -1.164 -3.533 -1.393; H -1.939 -4.051 -1.069; H -0.639 -3.387 -0.571; O 2.820 2.538 -1.333; H 3.329 1.770 -0.980; H 3.324 2.879 -2.087; O 1.465 3.615 0.907; H 2.011 3.463 0.107; H 0.573 3.810 0.551; O 1.349 -1.619 -3.524; H 2.184 -1.555 -4.011; H 1.026 -2.556 -3.636; O 0.272 -4.073 -3.628; H 0.892 -4.800 -3.467; H -0.257 -3.987 -2.795; O -0.622 0.210 -3.653; H -1.007 0.449 -4.510; H 0.092 -0.453 -3.821; O -3.098 -4.868 0.024; H -3.423 -4.131 0.608; H -3.888 -5.327 -0.299; O -3.751 -2.810 1.655; H -4.621 -2.869 2.078; H -3.750 -1.940 1.188; O -1.135 -6.025 1.599; H -0.519 -6.530 1.047; H -1.858 -5.740 0.990; O -1.064 3.582 -0.353; H -1.652 4.182 -0.836; H -0.640 2.994 -1.022; O 3.705 0.249 -0.132; H 3.116 -0.448 -0.501; H 4.548 -0.176 0.084"}], "notes_on_the_results": {"doubts": ["[Ru(H₂O)₆]²⁺: In a cluster with outer waters: It has an imaginary wavenumber of 140i cm⁻¹, which was counted as real, so it may not be a minimum."]}, "run_times": ["a search by a learned potential (OrbMol-v2, with a cheap continuum), with single points by B3LYP-D4 in C-PCM water in PySCF, 3 runs (3 to 19 atoms): 18 to 173 s each on 8 vCPUs (AMD EPYC).", "relaxation of the likeliest forms by B3LYP-D4 in C-PCM water, in PySCF (19 atoms): 277 s on 8 vCPUs (AMD EPYC).", "a search by a learned potential (OrbMol-v2, with a cheap continuum), with single points and forces by B3LYP-D4 in C-PCM water in PySCF (19 atoms): 185 s on 8 vCPUs (AMD EPYC).", "relaxation of the likeliest forms by B3LYP-D4 in C-PCM water, in PySCF, 2 runs (3 to 14 atoms): 17 to 103 s each on 4 vCPUs (AMD EPYC).", "vibrations by B3LYP-D4 in C-PCM water, in PySCF, 2 runs (3 to 14 atoms): 5 to 401 s each on 4 vCPUs (AMD EPYC).", "def2-TZVPD single points in PySCF, in four functionals in SMD water, and in ωB97M-V also in C-PCM and a vacuum, 5 runs (3 to 19 atoms): 11 to 420 s each on 4 vCPUs (AMD EPYC, Intel Xeon).", "vibrations by B3LYP-D4 in C-PCM water, in PySCF, 3 runs (19 to 30 atoms): 309 to 1,609 s each on 16 vCPUs (AMD EPYC, Intel Xeon).", "a search of outer waters by a learned potential (OrbMol-v2, with a cheap continuum), 8 runs (50 to 66 atoms): 981 to 1,976 s each on 32 vCPUs (AMD EPYC, Intel Xeon).", "relaxation with outer waters by B3LYP-D4 in C-PCM water, in PySCF, 6 runs (50 to 55 atoms): 614 to 928 s each on 16 vCPUs (AMD EPYC).", "vibrations with outer waters by B3LYP-D4 in C-PCM water, in PySCF, 16 runs (50 to 66 atoms): 1,050 to 9,860 s each on 32 vCPUs (AMD EPYC, Intel Xeon).", "def2-TZVPD single points in PySCF, in three functionals in SMD water, 6 runs (50 to 55 atoms): 852 to 1,195 s each on 16 vCPUs (AMD EPYC, Intel Xeon).", "a search by a learned potential (OrbMol-v2, with a cheap continuum), with single points by B3LYP-D4 in C-PCM water in PySCF (33 atoms): 623 s on 16 vCPUs (AMD EPYC).", "relaxation of the likeliest forms by B3LYP-D4 in C-PCM water, in PySCF, 2 runs (30 atoms): 201 to 1,566 s each on 16 vCPUs (AMD EPYC).", "a search by a learned potential (OrbMol-v2, with a cheap continuum), with single points and forces by B3LYP-D4 in C-PCM water in PySCF, 2 runs (30 atoms): 703 to 712 s each on 16 vCPUs (AMD EPYC).", "def2-TZVPD single points in PySCF, in four functionals in SMD water, and in ωB97M-V also in C-PCM and a vacuum, 5 runs (30 atoms): 908 to 1,362 s each on 8 vCPUs (AMD EPYC, Intel Xeon).", "relaxation with outer waters by B3LYP-D4 in C-PCM water, in PySCF, 2 runs (66 atoms): 913 to 1,178 s each on 32 vCPUs (AMD EPYC).", "def2-TZVPD single points in PySCF, in three functionals in SMD water, 2 runs (66 atoms): 1,463 to 2,017 s each on 32 vCPUs (AMD EPYC, Intel Xeon)."]}